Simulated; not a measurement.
{"series": "Guests making the same hops into vacancies of amorphous Ru₄₆W₂₈N₂₆, in which only the guest changes", "guest": "Al", "host": "amorphous Ru₄₆W₂₈N₂₆", "what": "One Al atom on a site of Ru or W, hopping into a vacancy of that site's element beside it. A real glass needn't diffuse by vacancies, which can close up, above all when it's warm.", "method": "Plane-wave PAW DFT in our DFT code, in neutral cells at the host's own lattice, with a Gaussian smearing of 0.1 eV and no vibrational terms. r²SCAN relaxed the atoms to about 0.025 eV/Å, and ran climbing-image elastic bands to 0.06, at the one k-point (¼, ¼, ¼) and without the program's default test that a top has only one unstable direction. Its energies are single points with a search for lower electronic states, on a shifted 2×2×2 mesh, with a smooth cutoff centred on 510 eV, and are extrapolated to no smearing. PBEsol and RPBE have the same structures, scaled to the host's volume in that functional, with no relaxation or search of their own, so a very low barrier can come out negative. They start from r²SCAN's state, or for a foreign guest from V to Ni afresh, with a moment on it.", "search": "The learned potential PET-MAD-S 1.6 tried 24 random vacancies, each with up to three of its nearest like atoms. 22 stayed open at both ends of a hop with a barrier, and each took its easiest such hop. r²SCAN ran 12 of them for the host's own atom, and these are among those that it confirmed. So they aren't a fair sample of all its sites, and probably favour that atom over a guest. A guest starts from that atom's band. The potential also relaxed three bowed paths for it, and r²SCAN ran the lowest that went another way, if that was about as low. Other neighbours' hops, and the vacancy's way back round the guest, weren't tried.", "definitions": "The substitution energy is that of exchanging a host atom for the guest, with both elements as reservoirs. It and the binding count from any lower state to which the host relaxed once its atom was put back (host_settled_by_eV). A vacancy's formation energy is against its own element too. The binding is positive where the guest makes the vacancy cheaper to form. The barrier is the path's top over its start. The activation over the host's own atom is the guest's barrier, less that atom's on the same hop and less the binding. An element's reference is its crystal, relaxed in each functional: face-centred cubic Al; hexagonal close-packed Ru; body-centred cubic W. A rate is (kT/h) exp(−barrier/kT), with that prefactor assumed, for a guest that is already at the start. It ignores the hop back, and so is no rate of diffusion. Neighbours lie within 0.45 Å of the sum of the two covalent radii. Charges and volumes are Bader's, and are null where the program warned of unstable basins at or beside the guest, and for Be, whose charges proved erratic. Moments are Hirshfeld's, and in a host that is otherwise no magnet a small one on the cell alone may be an artefact. atoms_near lists those within 3.6 Å of the guest, by their x, y and z from it in Å. band is at the one k-point, and gives each image's distance of the guest from its start in Å, and its energy in eV. Of the other bands, an unfinished one was usually stopped as too high, so its top is no saddle, and one to no well ends under 0.05 eV below its top. band's_warnings are the program's own codes. estimated_change_at_a_relaxed_volume_eV comes from the pressures and the bulk modulus, and isn't included in any value.", "lab_check": "This sort of host hasn't been checked. In metallic glasses, changes between guests in the main method's mean activation over the host's own atom missed those in measured activation energies of diffusion by 105% of their size.", "known_errors": "Sites differ, and one guest's barriers in one host scatter by a median 60% of their mean. A missed path leaves a barrier too high. Twice as many bowed paths from another seed moved 48 barriers by a mean of 0.000 eV (0.0% of their mean size). Going from the one k-point to the mesh moved 1309 barriers of voids and vacancies by a mean of 0.05 eV (5% of their mean size), and a 3×3×3 mesh then moved 16 voids' barriers by a mean of 0.02 eV (1% of their mean size). VASP's r²SCAN, on the same structures, differed from 23 barriers by a mean of 0.005 eV (0.5% of their mean size). The test of a top's order left 13 voids' barriers unchanged, 12 of them in metallic glasses. Three more, in trial cells of nitrides, gave no comparison, as the repeat found a lower start. No larger cell was tried.", "the_host": {"cells": "3 periodic cells with no surface, chosen from four or five for a low energy and no strong Bragg peak, though so small a cell can be partly ordered or demixed. Learned potentials quenched them from the melt (NEP89, under 1 GPa, at about 9 and 30 K/ps; PET-MAD-S 1.6 at about 200 K/ps), with springs to keep hot anions from pairing. The learned PET-MAD-S 1.6 annealed each briefly and kept whichever of 400 or more local disturbances, swaps of unlike atoms among them, lowered it, and r²SCAN relaxed it to about zero stress. Such a glass can still settle further, and a deposited film can be more porous, less pure or crystalline.", "atoms_in_a_cell": {"N": 28, "Ru": 50, "W": 30}, "in_r²SCAN_without_spin": {"density_g_cm3": 13.04, "one_cell's_rough_bulk_modulus_GPa": 260, "states_at_the_Fermi_level_per_eV_and_atom": 0.58, "mean_Bader_charges_e": {"N": -1.32, "Ru": -0.07, "W": 1.34}}}, "over_the_hops": {"on_Ru_sites": {"substitution_energy_eV": {"count": 2, "mean": {"r²SCAN": -1.26, "PBEsol": -1.15, "RPBE": -1.18}, "r²SCAN's_range": [-1.54, -0.97], "r²SCAN's_standard_error": 0.28, "methods'_agreement_beyond_0.05_eV": {"on_each_member's_sign": {"agree": 2, "disagree": 0}, "on_each_pair's_order": {"agree": 1, "disagree": 0}}}, "binding_to_the_vacancy_eV": {"count": 2, "mean": {"r²SCAN": 0.24, "PBEsol": 0.28, "RPBE": 0.21}, "r²SCAN's_range": [0.12, 0.35], "r²SCAN's_standard_error": 0.11, "methods'_agreement_beyond_0.05_eV": {"on_each_member's_sign": {"agree": 2, "disagree": 0}, "on_each_pair's_order": {"agree": 1, "disagree": 0}}}, "barrier_eV": {"count": 1, "mean": {"r²SCAN": 0.59, "PBEsol": 0.55, "RPBE": 0.5}, "methods'_agreement_beyond_0.05_eV": {"on_each_member's_sign": {"agree": 1, "disagree": 0}}}, "activation_over_the_host's_own_atom_eV": {"count": 1, "mean": {"r²SCAN": -0.15, "PBEsol": -0.21, "RPBE": -0.07}, "methods'_agreement_beyond_0.05_eV": {"on_each_member's_sign": {"agree": 1, "disagree": 0}}}}, "on_W_sites": {"substitution_energy_eV": {"count": 2, "mean": {"r²SCAN": -0.52, "PBEsol": -0.29, "RPBE": -0.44}, "r²SCAN's_range": [-0.58, -0.47], "r²SCAN's_standard_error": 0.05, "methods'_agreement_beyond_0.05_eV": {"on_each_member's_sign": {"agree": 2, "disagree": 0}, "on_each_pair's_order": {"agree": 1, "disagree": 0}}}, "binding_to_the_vacancy_eV": {"count": 1, "mean": {"r²SCAN": 0.27, "PBEsol": 0.34, "RPBE": 0.24}, "methods'_agreement_beyond_0.05_eV": {"on_each_member's_sign": {"agree": 1, "disagree": 0}}}, "barrier_eV": {"count": 1, "mean": {"r²SCAN": 0.31, "PBEsol": 0.34, "RPBE": 0.54}, "methods'_agreement_beyond_0.05_eV": {"on_each_member's_sign": {"agree": 1, "disagree": 0}}}, "activation_over_the_host's_own_atom_eV": {"count": 1, "mean": {"r²SCAN": -1.12, "PBEsol": -1.02, "RPBE": -0.93}, "methods'_agreement_beyond_0.05_eV": {"on_each_member's_sign": {"agree": 1, "disagree": 0}}}}}, "hops": [{"hop": 1, "cell": 1, "between_sites_of": "W", "doubts": ["Some of these results are doubtful; see the notes after them."], "barrier_eV": {"r²SCAN": 0.31, "PBEsol": 0.34, "RPBE": 0.54}, "substitution_energy_eV": {"r²SCAN": -0.47, "PBEsol": -0.26, "RPBE": -0.37}, "binding_to_the_vacancy_eV": {"r²SCAN": 0.27, "PBEsol": 0.34, "RPBE": 0.24}, "activation_over_the_host's_own_atom_eV": {"r²SCAN": -1.12, "PBEsol": -1.02, "RPBE": -0.93}, "barrier_of_the_host's_own_atom_eV": {"r²SCAN": 1.16, "PBEsol": 1.02, "RPBE": 1.23}, "vacancy's_formation_energy_with_no_guest_eV": {"PBEsol": 1.94, "RPBE": 1.07}, "log10_of_the_hop's_rate_per_s": {"100 °C": {"r²SCAN": 8.7, "PBEsol": 8.2, "RPBE": 5.6, "spread": 3.1}, "400 °C": {"r²SCAN": 10.8, "PBEsol": 10.6, "RPBE": 9.1, "spread": 1.7}}, "in_r²SCAN": {"with_no_vacancy": {"distance_from_the_site_Å": 0.2, "neighbours": {"N": {"count": 2, "shortest_Å": 1.9, "mean_Å": 1.93}, "Ru": {"count": 6, "shortest_Å": 2.64, "mean_Å": 2.75}, "W": {"count": 2, "shortest_Å": 2.79, "mean_Å": 2.96}}, "charge_e": 2.21, "volume_Å³": 5.1, "moment_μB": 0.0}, "at_the_start": {"neighbours": {"N": {"count": 2, "shortest_Å": 1.89, "mean_Å": 1.9}, "Ru": {"count": 4, "shortest_Å": 2.56}, "W": {"count": 3, "shortest_Å": 2.73, "mean_Å": 2.91}}, "charge_e": 2.18, "volume_Å³": 5.4, "moment_μB": 0.0}, "at_the_top": {"neighbours": {"N": {"count": 3, "shortest_Å": 1.84, "mean_Å": 1.87}, "Ru": {"count": 2, "shortest_Å": 2.74, "mean_Å": 2.85}, "W": {"count": 2, "shortest_Å": 2.75, "mean_Å": 2.87}}, "charge_e": 2.42, "volume_Å³": 4.5, "moment_μB": 0.0}, "moving_most_across_the_top": "the guest", "jump_Å": 2.75, "neighbours_left_behind": 6, "other_atoms_that_moved_over_1_Å": [], "band": [[0.0, 0.0], [0.7, 0.31], [1.3, 0.07], [1.4, 0.06], [1.7, 0.35], [2.3, 0.36], [2.9, 0.05], [2.8, 0.08], [2.8, 0.23], [2.8, 0.23]], "band's_warnings": ["neb_end_point"], "other_bands'_tops_eV": ["0.44"], "moved_with_spin": false, "rise_in_the_cell's_pressure_from_start_to_top_GPa": -1.0, "estimated_change_at_a_relaxed_volume_eV": {"barrier": -0.04}}, "notes_on_the_results": {"doubts": ["The end lies under 0.05 eV below the top, on the band or in the single points, so the guest may fall straight back."]}}, {"hop": 2, "cell": 1, "between_sites_of": "W", "no_barrier": "The guest hardly rests at its start, as its path rises by under 0.05 eV, on the band or in the single points.", "no_binding": "The pair falls from its start with hardly any barrier, so that is no resting place.", "substitution_energy_eV": {"r²SCAN": -0.58, "PBEsol": -0.33, "RPBE": -0.51}, "barrier_of_the_host's_own_atom_eV": {"r²SCAN": 1.44, "RPBE": 1.39}, "in_r²SCAN": {"with_no_vacancy": {"distance_from_the_site_Å": 0.1, "neighbours": {"N": {"count": 2, "shortest_Å": 1.95, "mean_Å": 1.97}, "Ru": {"count": 6, "shortest_Å": 2.65, "mean_Å": 2.79}, "W": {"count": 4, "shortest_Å": 2.95, "mean_Å": 3.02}}, "charge_e": 2.23, "volume_Å³": 4.9, "moment_μB": 0.0}, "at_the_start": {"neighbours": {"N": {"count": 3, "shortest_Å": 1.8, "mean_Å": 1.84}, "Ru": {"count": 3, "shortest_Å": 2.63, "mean_Å": 2.79}, "W": {"count": 2, "shortest_Å": 2.95, "mean_Å": 2.99}}, "charge_e": 2.38, "volume_Å³": 4.7, "moment_μB": 0.0, "atoms_near": "N 0.96 -1.53 -0.04; N 1.03 1.43 -0.59; N -1.39 0.03 -1.25; Ru -0.34 2.55 0.53; Ru 1.99 1.39 1.19; W -2.44 1.58 -0.50; Ru -2.58 -1.51 -0.48; W 2.02 -1.71 1.49; Ru -0.02 -3.28 0.30; N -1.23 -2.80 -1.26; Ru -2.00 -1.99 1.96; Ru -1.49 0.22 3.08; Ru 1.11 -0.21 3.29; W -1.65 -0.73 -3.07; Ru -0.40 1.51 -3.22"}}}, {"hop": 3, "cell": 2, "between_sites_of": "Ru", "no_barrier": "From both sites the guest relaxed to within 1 Å of one place, so it makes no hop between them.", "substitution_energy_eV": {"r²SCAN": -0.97, "PBEsol": -0.79, "RPBE": -0.88}, "binding_to_the_vacancy_eV": {"r²SCAN": 0.35, "PBEsol": 0.45, "RPBE": 0.31}, "barrier_of_the_host's_own_atom_eV": {"r²SCAN": 1.18, "PBEsol": 1.12, "RPBE": 1.26}, "vacancy's_formation_energy_with_no_guest_eV": {"r²SCAN": 0.17, "PBEsol": 0.48, "RPBE": 0.08}, "in_r²SCAN": {"with_no_vacancy": {"distance_from_the_site_Å": 0.1, "neighbours": {"N": {"count": 1, "shortest_Å": 1.93, "mean_Å": 1.93}, "Ru": {"count": 7, "shortest_Å": 2.53}, "W": {"count": 3, "shortest_Å": 2.73, "mean_Å": 2.79}}, "charge_e": 2.04, "volume_Å³": 5.2, "moment_μB": 0.0}, "at_the_start": {"neighbours": {"N": {"count": 1, "shortest_Å": 1.88, "mean_Å": 1.88}, "Ru": {"count": 6, "shortest_Å": 2.53, "mean_Å": 2.76}, "W": {"count": 3, "shortest_Å": 2.79, "mean_Å": 2.88}}, "charge_e": 1.96, "volume_Å³": 6.5, "moment_μB": 0.0}}}, {"hop": 4, "cell": 3, "between_sites_of": "Ru", "barrier_eV": {"r²SCAN": 0.59, "PBEsol": 0.55, "RPBE": 0.5}, "end_over_start_eV": {"r²SCAN": -0.09, "PBEsol": -0.01, "RPBE": -0.17}, "substitution_energy_eV": {"r²SCAN": -1.54, "PBEsol": -1.5, "RPBE": -1.48}, "binding_to_the_vacancy_eV": {"r²SCAN": 0.12, "PBEsol": 0.12, "RPBE": 0.12}, "activation_over_the_host's_own_atom_eV": {"r²SCAN": -0.15, "PBEsol": -0.21, "RPBE": -0.07}, "barrier_of_the_host's_own_atom_eV": {"r²SCAN": 0.61, "PBEsol": 0.64, "RPBE": 0.46}, "log10_of_the_hop's_rate_per_s": {"100 °C": {"r²SCAN": 5.0, "PBEsol": 5.5, "RPBE": 6.1, "spread": 1.1}, "400 °C": {"r²SCAN": 8.7, "PBEsol": 9.0, "RPBE": 9.4, "spread": 0.7}}, "in_r²SCAN": {"with_no_vacancy": {"distance_from_the_site_Å": 0.3, "neighbours": {"N": {"count": 1, "shortest_Å": 1.95, "mean_Å": 1.95}, "Ru": {"count": 5, "shortest_Å": 2.53, "mean_Å": 2.64}, "W": {"count": 4, "shortest_Å": 2.78, "mean_Å": 2.95}}, "charge_e": 2.06, "volume_Å³": 5.4, "moment_μB": 0.0}, "at_the_start": {"neighbours": {"N": {"count": 2, "shortest_Å": 1.97, "mean_Å": 2.1}, "Ru": {"count": 4, "shortest_Å": 2.53, "mean_Å": 2.65}, "W": {"count": 4, "shortest_Å": 2.7, "mean_Å": 2.95}}, "charge_e": 2.02, "volume_Å³": 6.1, "moment_μB": 0.0}, "at_the_top": {"neighbours": {"N": {"count": 1, "shortest_Å": 2.1, "mean_Å": 2.1}, "Ru": {"count": 3, "shortest_Å": 2.39, "mean_Å": 2.63}, "W": {"count": 4, "shortest_Å": 2.59, "mean_Å": 2.91}}, "charge_e": 1.95, "volume_Å³": 7.0, "moment_μB": 0.0}, "moving_most_across_the_top": "the guest", "at_the_end": {"neighbours": {"Ru": {"count": 6, "shortest_Å": 2.53, "mean_Å": 2.66}, "W": {"count": 5, "shortest_Å": 2.81, "mean_Å": 2.94}}, "charge_e": 1.88, "volume_Å³": 6.6, "moment_μB": 0.0}, "jump_Å": 2.47, "neighbours_left_behind": 6, "other_atoms_that_moved_over_1_Å": [], "band": [[0.0, 0.0], [0.5, 0.32], [1.0, 0.54], [1.5, 0.43], [1.9, 0.23], [2.2, -0.08], [2.5, -0.16]], "moved_with_spin": false, "rise_in_the_cell's_pressure_from_start_to_top_GPa": 0.06, "estimated_change_at_a_relaxed_volume_eV": {"barrier": 0.0}}}], "run_times": ["r²SCAN relaxations and elastic bands in our DFT code, for a hop into a vacancy, 3 runs (107 atoms): 35 to 79 s each on one H200.", "searches for lower electronic states, and single points in r²SCAN, PBEsol and RPBE, in our DFT code, 10 runs (107 to 108 atoms): 39 to 167 s each on one H200.", "a search for paths on the learned potential PET-MAD-S 1.6, 4 runs (107 atoms): 514 to 1,007 s each on 4 vCPUs (AMD EPYC).", "r²SCAN relaxations and elastic bands in our DFT code, for a hop into a vacancy, 4 runs (107 atoms): 180 to 1,533 s each on 16 vCPUs (AMD EPYC, Intel Xeon).", "r²SCAN relaxations in our DFT code, of a guest on the host's site, 4 runs (108 atoms): 132 to 333 s each on 8 vCPUs (AMD EPYC).", "searches for lower electronic states, and single points in r²SCAN, PBEsol and RPBE, in our DFT code, 4 runs (108 atoms): 1,125 to 2,138 s each on 16 vCPUs (AMD EPYC, Intel Xeon).", "r²SCAN relaxations and elastic bands in our DFT code, for a hop into a vacancy (107 atoms): 40 s on one H100.", "r²SCAN relaxation of an element's crystal in our DFT code, 3 runs (1 to 2 atoms): 6 to 12 s each on 8 vCPUs (AMD EPYC).", "PBEsol relaxation of an element's crystal in our DFT code, 3 runs (1 to 2 atoms): 5 to 9 s each on 8 vCPUs (AMD EPYC).", "RPBE relaxation of an element's crystal in our DFT code, 3 runs (1 to 2 atoms): 6 to 8 s each on 8 vCPUs (AMD EPYC).", "searches for lower electronic states, and single points in r²SCAN, PBEsol and RPBE, in our DFT code (108 atoms): 50 s on one H100."]}